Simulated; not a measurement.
{"material": "amorphous SiO₂/largely crystalline HfO₂ with an oxide layer of 50% Gd and 50% La, at 10.9×10¹⁴ cations/cm²", "family": "thinner and thicker dipole layers between amorphous silica and largely crystalline hafnia", "design": {"dopant": "Gd", "codopant": "La", "share": 50, "cations": 12}, "added_cations_1e14_per_cm2": {"Gd": 5.44, "La": 5.44}, "method": "Learned potentials made this structure. NEP89 quenched the two films, and PET-MAD relaxed them, and then, with every mass set to 25 u, melted the middle of the stack at 5000 K, held it at 3200 K for 4.5 ps, cooled it to 1400 K in 9 ps and then to 100 K, and relaxed it. r²SCAN in VASP at 420 eV (PAW, Γ point, dipole correction) then relaxed it for up to 12 steps, towards 0.12 eV/Å. Atoms tagged 0 stayed where the potentials put them, and those tagged 2 moved as one body. A threshold shift is the vacuum step of a blank, which is the same stack with a layer of HfO₂, less this stack's. The learned potential is poor for open 4f shells, so it melted Y in place of Gd, and only the DFT relaxation tells the two apart. There Gd is trivalent, with its 4f electrons held in the core, so their levels are left out of the gap. Our DFT code has no PAW file of Eu, Gd or Yb with 4f in the core, so VASP calculated these cells. The undoped ones are our DFT code's. The blank's layer has as many cations as this one. What HSE06 adds to the blank is taken from a blank with eight. No cell was tested for whether bonds still join the silica to the hafnia.", "check_against_measurements": "At this dose the method failed its check. With La, Al and Y, mean shifts from the blank were 0.37 V off, where predicting no shift gives 0.29, though the three came out in the measured order. From the stack with no layer, which wasn't the check's zero, they were 0.20 V off. The measured values were interpolated or scaled from other doses, and the other elements and quantities are unchecked at this one. Measured with Gd alone, in other stacks: about −0.35 V from a cap of unknown dose, though +0.11 V without the gate's silicon overlayer (Caraveo-Frescas et al., Applied Physics Letters, 2012). Measured with La alone, in other stacks: −55 mV for each 10¹⁴/cm² (Suarez-Segovia et al., IEEE Electron Device Letters), and −0.35 V from a cap of unknown dose (Sato et al., VLSI Symposium 2008).", "limits": "There is no silicon channel, gate metal or fixed charge, and the layer was put at the interface by hand. The potentials have no explicit long-range electrostatics. PET-MAD's energies favour large dipoles more than r²SCAN's do, so it probably exaggerates differences between layers. The slab's free faces can set its gap. The melt's height is fixed by an assumed volume for each oxide, which the added thickness mostly repeats.", "note": "This is one small glass. Its step scatters from glass to glass by 0.6 to 1.2 V, depending on the layer, so only the mean of many is a prediction. A state's shares are of its weight inside VASP's PAW spheres, and another division would give other shares.", "zero_of_the_shifts": "The blank only adds HfO₂ to HfO₂, which should shift nothing, yet its vacuum step lies 0.41 ± 0.05 V from that of the stack with no layer, for an unknown cause. So the zero of these shifts is unsure by about that much, and those from the blank were mostly more negative than the measured ones.", "threshold_shift_of_all_cells_V": {"mean": -0.717, "standard_error": 0.077, "cells": 127, "mean_from_the_stack_with_no_layer": -0.307}, "r2SCAN": {"vacuum_step_hafnia_less_silica_eV": 0.002, "slab_gap_eV": 3.431, "highest_filled_state_shares": {"O": 0.88, "Si": 0.0, "Hf": 0.12, "La": 0.0, "Gd": 0.0}, "lowest_empty_state_shares": {"O": 0.65, "Si": 0.3, "Hf": 0.0, "La": 0.04, "Gd": 0.02}, "threshold_shift_V": -2.073, "largest_force_left_eV_per_angstrom": 0.632, "dopants": {"Gd": {"effective_coordination_number": 4.98, "oxygen_bond_angstrom": 2.264, "share_of_its_oxygens_on_Si": 0.29, "share_of_its_oxygens_on_Hf": 0.68}, "La": {"effective_coordination_number": 5.53, "oxygen_bond_angstrom": 2.427, "share_of_its_oxygens_on_Si": 0.41, "share_of_its_oxygens_on_Hf": 0.56}}, "Si_O_Si_bridges": 40, "oxygens_on_one_Si": 15, "O_O_bonds": 0}, "structure_from_the_learned_potentials": {"cell_angstrom": [10.5, 10.5, 31.0], "elements": "O O O Si O O Si Si O O O O O O Si O O Si Si O O O Si O O Si Si Si Si O O O Si Si O O O O O O O O O Si O Si O O O O O O Si Si Si O Si O Si O Si O O Si O Si Si O O O O O O O Hf Hf O O O Hf O O O Hf O Hf Hf O O O O Hf O Hf O O Hf O Hf O Hf O O Hf O Hf O O O O O O Hf O O O O Hf Hf Hf O O O O O Hf O Hf O O O Hf Hf Hf O O Hf O Hf O O O O O La O Gd O O Gd O O O O O La Gd La O O La O Gd La Gd O Gd La O O O O O O", "tags": "010101000100110001111001111100000010100001110011001100111000000011110011212111122111122221111111211112222122122221112211222111121211211221221121111111111111111111111111111111", "positions_angstrom": [[1.491, 1.993, 8.814], [3.715, 2.073, 10.403], [9.067, 2.102, 5.308], [7.616, 7.841, 15.491], [9.126, 8.83, 7.466], [6.134, 4.025, 16.279], [10.117, 4.784, 8.19], [3.852, 3.66, 6.477], [1.049, 8.034, 7.533], [5.243, 8.596, 9.971], [8.272, 7.332, 5.466], [5.706, 0.946, 8.035], [7.152, 1.949, 9.978], [0.298, 10.162, 8.983], [5.2, 6.271, 7.092], [8.322, 10.027, 5.271], [3.523, 3.583, 8.038], [0.459, 1.071, 9.738], [2.354, 4.303, 16.114], [0.618, 0.144, 13.837], [7.706, 7.842, 10.905], [2.605, 4.09, 5.565], [10.39, 8.672, 8.469], [0.934, 0.768, 11.267], [9.57, 6.374, 11.834], [8.411, 2.312, 10.958], [6.65, 9.033, 10.59], [9.748, 4.778, 11.335], [1.323, 4.971, 5.94], [8.034, 4.657, 5.662], [4.728, 7.453, 6.086], [4.507, 6.543, 8.539], [7.152, 0.854, 8.786], [3.943, 8.838, 6.382], [2.912, 7.569, 10.358], [4.949, 4.838, 6.388], [10.28, 4.828, 9.787], [9.481, 3.463, 7.486], [6.614, 1.457, 5.59], [8.233, 0.871, 7.568], [0.058, 4.29, 5.2], [7.408, 9.927, 9.482], [3.105, 2.876, 15.874], [4.005, 7.916, 9.209], [1.112, 4.947, 7.568], [1.286, 8.006, 5.92], [9.645, 1.955, 9.931], [1.104, 4.53, 15.124], [4.82, 10.1, 5.955], [6.773, 6.34, 7.353], [8.356, 3.929, 11.213], [10.122, 7.767, 9.753], [9.26, 3.594, 5.869], [5.319, 1.043, 6.445], [2.978, 2.548, 9.148], [2.029, 9.196, 12.141], [0.688, 10.063, 12.338], [9.29, 6.03, 7.551], [9.034, 8.709, 5.842], [0.013, 8.662, 5.192], [8.076, 6.075, 6.469], [2.578, 8.879, 5.532], [1.52, 6.485, 5.443], [8.101, 0.973, 5.945], [6.397, 9.818, 11.949], [2.838, 7.756, 11.993], [9.291, 7.805, 11.122], [0.132, 4.209, 12.521], [3.565, 8.89, 7.961], [4.25, 2.17, 6.049], [4.228, 8.095, 12.736], [8.585, 1.558, 12.367], [6.898, 5.435, 25.102], [8.296, 2.732, 17.555], [4.186, 5.672, 25.201], [2.751, 8.766, 21.232], [9.318, 1.196, 19.546], [1.295, 10.324, 21.592], [8.57, 4.15, 14.95], [4.302, 1.77, 25.241], [8.21, 0.321, 25.243], [6.175, 9.738, 18.528], [4.78, 5.274, 20.07], [8.959, 7.969, 21.626], [8.577, 7.31, 16.732], [6.967, 7.363, 24.415], [1.404, 3.628, 23.632], [5.264, 7.385, 25.634], [10.484, 3.553, 25.221], [4.004, 10.307, 20.617], [9.732, 5.011, 17.526], [10.23, 3.159, 18.176], [6.969, 4.984, 18.415], [0.524, 10.439, 19.706], [8.342, 1.435, 22.851], [1.841, 4.073, 17.692], [9.56, 9.143, 25.036], [2.776, 6.91, 22.307], [3.723, 5.17, 21.7], [9.786, 3.685, 20.297], [8.436, 2.284, 21.024], [8.026, 8.121, 25.808], [8.313, 6.245, 23.27], [9.176, 5.172, 24.795], [5.693, 2.019, 23.808], [5.769, 9.216, 20.381], [2.716, 2.179, 24.159], [4.896, 5.459, 23.386], [7.001, 7.694, 21.017], [2.332, 5.085, 24.638], [2.981, 0.062, 25.4], [8.485, 9.076, 23.326], [6.388, 3.941, 23.653], [6.791, 2.419, 19.908], [3.277, 9.561, 23.108], [1.952, 4.185, 21.722], [10.259, 6.832, 25.281], [4.175, 8.999, 24.871], [2.709, 2.114, 17.77], [4.978, 9.938, 16.729], [4.633, 3.72, 25.716], [5.494, 0.08, 25.361], [8.021, 3.359, 24.7], [3.144, 0.225, 17.284], [0.3, 7.263, 21.996], [6.202, 3.038, 18.032], [1.692, 8.758, 19.467], [9.387, 1.864, 24.578], [8.562, 1.087, 15.169], [0.208, 0.415, 25.188], [4.29, 7.84, 20.234], [7.859, 5.201, 16.56], [6.83, 0.179, 23.735], [0.296, 5.36, 21.049], [4.615, 3.452, 22.134], [2.879, 7.413, 25.097], [1.689, 0.283, 23.668], [0.49, 1.95, 16.668], [1.296, 6.89, 23.889], [5.8, 8.834, 23.468], [0.367, 1.939, 23.1], [0.035, 5.098, 23.191], [0.838, 8.859, 24.004], [6.451, 0.241, 21.587], [10.32, 2.612, 14.363], [4.345, 2.583, 18.816], [7.031, 5.541, 20.45], [3.32, 5.598, 16.125], [1.517, 7.887, 15.523], [1.463, 10.006, 15.949], [8.613, 8.165, 14.243], [6.669, 6.547, 15.368], [2.078, 6.675, 12.892], [1.336, 1.77, 19.178], [7.437, 3.95, 21.957], [10.349, 7.37, 18.37], [7.882, 10.244, 13.574], [8.313, 0.288, 17.45], [3.844, 9.739, 14.946], [9.138, 6.331, 20.262], [0.16, 6.401, 14.182], [6.076, 1.339, 16.821], [3.692, 7.442, 14.929], [4.323, 0.1, 12.796], [4.892, 1.768, 20.907], [9.847, 9.113, 11.99], [6.902, 2.525, 14.978], [3.56, 6.447, 18.437], [5.975, 0.997, 13.842], [9.454, 9.088, 20.092], [4.383, 8.05, 16.972], [0.017, 9.76, 17.618], [1.457, 6.008, 19.622], [6.841, 9.271, 15.749]]}, "structure_after_r2SCAN": {"cell_angstrom": [10.5, 10.5, 31.0], "elements": "O O O Si O O Si Si O O O O O O Si O O Si Si O O O Si O O Si Si Si Si O O O Si Si O O O O O O O O O Si O Si O O O O O O Si Si Si O Si O Si O Si O O Si O Si Si O O O O O O O Hf Hf O O O Hf O O O Hf O Hf Hf O O O O Hf O Hf O O Hf O Hf O Hf O O Hf O Hf O O O O O O Hf O O O O Hf Hf Hf O O O O O Hf O Hf O O O Hf Hf Hf O O Hf O Hf O O O O O La O Gd O O Gd O O O O O La Gd La O O La O Gd La Gd O Gd La O O O O O O", "tags": "010101000100110001111001111100000010100001110011001100111000000011110011212111122111122221111111211112222122122221112211222111121211211221221121111111111111111111111111111111", "positions_angstrom": [[1.491, 1.993, 8.814], [3.664, 2.128, 10.455], [9.067, 2.102, 5.308], [7.311, 8.034, 15.314], [9.126, 8.83, 7.466], [5.904, 4.285, 16.075], [10.117, 4.784, 8.19], [3.852, 3.66, 6.477], [1.049, 8.034, 7.533], [5.225, 8.602, 9.924], [8.272, 7.332, 5.466], [5.706, 0.946, 8.035], [7.117, 2.0, 9.921], [0.297, 10.175, 8.949], [5.2, 6.271, 7.092], [8.322, 10.027, 5.271], [3.523, 3.583, 8.038], [0.42, 1.091, 9.704], [2.162, 4.506, 16.081], [0.399, 0.161, 13.781], [7.65, 7.814, 10.851], [2.605, 4.09, 5.565], [10.39, 8.672, 8.469], [0.858, 0.801, 11.237], [9.544, 6.376, 11.817], [8.383, 2.401, 10.877], [6.619, 9.033, 10.567], [9.758, 4.798, 11.302], [1.323, 4.971, 5.94], [8.034, 4.657, 5.662], [4.728, 7.453, 6.086], [4.507, 6.543, 8.539], [7.152, 0.854, 8.786], [3.943, 8.838, 6.382], [2.852, 7.59, 10.339], [4.949, 4.838, 6.388], [10.325, 4.855, 9.767], [9.481, 3.463, 7.486], [6.614, 1.457, 5.59], [8.233, 0.871, 7.568], [0.058, 4.29, 5.2], [7.415, 9.934, 9.479], [2.845, 3.052, 15.801], [3.973, 7.907, 9.215], [1.112, 4.947, 7.568], [1.286, 8.006, 5.92], [9.602, 1.976, 9.849], [0.921, 4.722, 15.076], [4.82, 10.1, 5.955], [6.773, 6.34, 7.353], [8.33, 4.022, 11.074], [10.089, 7.766, 9.736], [9.26, 3.594, 5.869], [5.319, 1.043, 6.445], [2.962, 2.571, 9.166], [1.935, 9.242, 12.099], [0.581, 10.092, 12.291], [9.29, 6.03, 7.551], [9.034, 8.709, 5.842], [0.013, 8.662, 5.192], [8.076, 6.075, 6.469], [2.578, 8.879, 5.532], [1.52, 6.485, 5.443], [8.101, 0.973, 5.945], [6.336, 9.865, 11.88], [2.754, 7.8, 11.986], [9.232, 7.794, 11.096], [0.139, 4.104, 12.4], [3.565, 8.89, 7.961], [4.25, 2.17, 6.049], [4.178, 8.166, 12.634], [8.536, 1.686, 12.294], [6.528, 5.792, 24.927], [8.021, 3.062, 17.368], [3.815, 6.029, 25.027], [2.449, 9.132, 21.092], [9.019, 1.532, 19.389], [0.944, 10.642, 21.433], [8.42, 4.443, 14.795], [3.932, 2.126, 25.066], [7.839, 0.677, 25.069], [5.901, 10.078, 18.387], [4.337, 5.626, 19.884], [8.582, 8.28, 21.489], [8.229, 7.414, 16.536], [6.597, 7.719, 24.24], [1.033, 3.985, 23.457], [4.894, 7.742, 25.46], [10.113, 3.909, 25.046], [3.699, 10.654, 20.485], [9.482, 5.257, 17.41], [9.955, 3.416, 18.093], [6.664, 5.22, 18.238], [0.172, 10.706, 19.584], [7.982, 1.779, 22.691], [1.606, 4.289, 17.64], [9.19, 9.499, 24.862], [2.399, 7.274, 22.133], [3.34, 5.537, 21.548], [9.455, 3.99, 20.15], [8.107, 2.612, 20.873], [7.656, 8.477, 25.633], [7.942, 6.602, 23.096], [8.806, 5.528, 24.62], [5.323, 2.375, 23.633], [5.454, 9.554, 20.229], [2.346, 2.535, 23.984], [4.526, 5.816, 23.212], [6.644, 8.038, 20.857], [1.961, 5.441, 24.464], [2.61, 0.418, 25.226], [8.115, 9.432, 23.151], [6.017, 4.297, 23.478], [6.508, 2.769, 19.701], [2.916, 9.933, 22.948], [1.585, 4.559, 21.572], [9.889, 7.188, 25.106], [3.805, 9.355, 24.696], [2.396, 2.301, 17.676], [4.75, 10.22, 16.575], [4.263, 4.076, 25.541], [5.123, 0.436, 25.186], [7.65, 3.716, 24.525], [2.935, 0.439, 17.173], [-0.088, 7.581, 21.843], [5.899, 3.296, 17.817], [1.398, 9.063, 19.317], [9.017, 2.22, 24.403], [8.36, 1.353, 15.074], [-0.162, 0.771, 25.014], [3.969, 8.199, 20.106], [7.655, 5.372, 16.453], [6.459, 0.536, 23.56], [-0.103, 5.686, 20.902], [4.27, 3.847, 21.978], [2.509, 7.769, 24.922], [1.319, 0.639, 23.493], [0.231, 2.209, 16.623], [0.925, 7.246, 23.715], [5.43, 9.19, 23.293], [0.003, 2.297, 22.925], [-0.351, 5.426, 23.02], [0.467, 9.215, 23.829], [6.155, 0.589, 21.402], [10.184, 2.769, 14.344], [4.074, 2.812, 18.619], [6.615, 5.858, 20.267], [3.156, 5.772, 16.084], [1.169, 7.931, 15.759], [1.279, 10.079, 15.887], [8.387, 8.268, 14.111], [6.202, 6.868, 15.136], [1.988, 6.782, 12.942], [1.055, 1.995, 19.099], [7.09, 4.249, 21.788], [9.98, 7.669, 18.232], [7.765, 10.416, 13.517], [8.038, 0.585, 17.344], [3.652, 9.871, 14.812], [8.757, 6.644, 20.125], [0.012, 6.595, 14.27], [5.824, 1.6, 16.606], [3.891, 7.47, 14.879], [4.224, 0.174, 12.636], [4.603, 2.14, 20.746], [9.768, 9.127, 11.923], [6.702, 2.805, 14.742], [3.125, 6.86, 18.313], [5.808, 1.206, 13.623], [9.096, 9.399, 19.951], [4.234, 8.318, 16.885], [-0.32, 10.01, 17.494], [1.019, 6.325, 19.452], [6.633, 9.505, 15.578]]}, "run_times": ["melt and quench of 2 cells with the learned potential PET-MAD, 64 runs (174 atoms): 2,532 to 4,941 s each on 4 vCPUs (AMD EPYC, Intel Xeon).", "r²SCAN relaxation in VASP, 127 runs (174 atoms): 2,236 to 8,205 s each on 16 vCPUs (AMD EPYC, Intel Xeon).", "HSE06 single point in VASP, 4 runs (174 atoms): 1,864 to 2,504 s each on 16 vCPUs (AMD EPYC, Intel Xeon)."]}